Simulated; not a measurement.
{"formula": "CaYRh", "space_group": "I4mm", "property": "orbital make-up of the electronic states", "method": {"name": "r²SCAN+rVV10, with Löwdin's projections of the states", "program": "our DFT code", "known_error": "In our tests on 61 crystals, our DFT code and VASP agreed within 0.05 eV on a centre and 1 point on a share nine times in ten, but another choice of orbitals often changes a share by 10 to 60% of itself, and typically moves a centre by 0.1 eV, or by 0.3 for an early metal's d and 0.7 for a metal's p."}, "notes": ["Our DFT code projects the states on free atoms' orbitals, made orthogonal by Löwdin's method, and our own script averages over energy, so counts and shares are approximate.", "A shell's centre is the mean energy of the middle 80% of its filled states, over all its element's atoms, and its marks are the means around their 10% and 90% points. Its count includes its share of the bonds, so a formally empty shell has one too.", "Energies are from the Fermi level, and states are counted down to −12 eV, or −17 for Y 4d. A shell may have gaps between its marks, so its centre is a mean and needn't be a level. Weight in a distant band can pull a mark far out, and the centre too.", "Densities of states are of both spins, and are converged to about 5%, except beside narrow peaks and in dips. Those at the Fermi level are averaged over about 0.1 eV, so beside a steep edge they take in its tail.", "The rest of the states lies in shells that aren't named, such as most elements' outer s, or in no orbital, as between the atoms. Most metals' empty p shells aren't projected on, so their neighbours' counts and shares take in part of that weight.", "The empty d shell of Ca is projected on for the shares, and not for the counts.", "The d shells of Ca and Y are wide enough to take in part of the neighbours' states, so their weight in the filled states and at the Fermi level can be too high."], "caution": "The crystal's structure or ground state is in some doubt; see the notes after the results.", "values": {"filled_shells": {"Y 4d": {"electrons_per_atom": 2.1, "centre_eV": -1.84, "lower_mark_eV": -3.2, "upper_mark_eV": -0.3}, "Rh 4d": {"electrons_per_atom": 8.6, "centre_eV": -2.36, "lower_mark_eV": -3.1, "upper_mark_eV": -1.5}}, "states_at_the_fermi_level_per_eV_per_atom": 0.46, "mean_states_per_eV_per_atom_in_ranges_from_the_fermi_level": {"−1.5 to 0 eV": 0.58, "−0.3 to 0 eV": 0.65, "0 to 0.3 eV": 0.39, "0 to 1.5 eV": 0.84}, "shares_at_the_fermi_level_percent": {"Y 4d": 37, "Rh 4d": 22, "Ca 3d": 19, "the rest": 22}, "states_at_the_fermi_level_per_eV_per_atom_of_its_element": {"Ca 3d": 0.27, "Y 4d": 0.51, "Rh 4d": 0.31}}, "structure": {"cell": {"a": 3.416, "c": 13.204}, "sites": [["Ca", "2a", 0, 0, 0], ["Y", "2a", 0, 0, 0.2543], ["Rh", "2a", 0, 0, 0.6406]], "relaxed_in": "r²SCAN+rVV10", "starting_structure": "a calculated one from the Alexandria database"}, "ground_state": {"method": "r²SCAN+rVV10", "program": "our DFT code", "energy_above_hull_meV_per_atom": 124, "magnetic_order": "ferromagnetic", "kind_of_order_is_decided_in_this_method": false}, "notes_on_the_results": {"notes": ["Within 1.5 eV of the Fermi level the density of states, per eV and atom and averaged over about 0.1 eV, is highest (1.46) at the upper end of that range. Within 1.5 eV of the Fermi level it is lowest (0.38) at +0.15 eV.", "The remaining notes are on the crystal's structure and ground state.", "The magnetic order is undecided, since the lowest states are too close to rank with confidence. DFT often gives a metal weak moments that the real one lacks, so this one's may not be real."]}, "run_times": {"this_property": ["Our DFT code, r²SCAN+rVV10 single point with density of states, 4 runs (3 atoms, 11×11×11 k-mesh, 20×20×20 k-mesh for the density of states, spin-polarised): 28 to 45 s each on 16 vCPUs (AMD EPYC), summing to 2.5 min.", "Of these, the runs added for the analysis of the shells (methods run: r²SCAN+rVV10) used 22 vCPU-minutes.", "Of these, the runs added for the analysis of the Fermi level (methods run: r²SCAN+rVV10) used 17 vCPU-minutes.", "A calculation may also rest on runs that weren't added for it."]}}